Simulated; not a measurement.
{"material": "amorphous Ge₃₀Si₂₃Sb₉S₃₈", "family": "infrared chalcogenide glasses", "design": {"base": "S", "second": "Ge", "second_percent": 30, "third": "Sb", "third_percent": 9, "fourth": "Si", "fourth_percent": 23}, "nominal_atomic_percent": {"Ge": 30.0, "S": 38.0, "Sb": 9.0, "Si": 23.0}, "method": "A learned potential (a NEP) cooled 6 melts of about 100 atoms (starting temperature 1200 K) at 0.7 K/ps, under 0.3 GPa, and another, PET-MAD, annealed them. r²SCAN+rVV10 then relaxed each glass's atoms and volume at 0 K. The melts were cooled under a load, which was chosen to bring six trial glasses near their measured densities. So fast a quench leaves more disorder than a real glass has, and the composition may really crystallise or unmix. VASP then calculated the cells in r²SCAN+rVV10 at one k-point, without spin. A cell counts as relaxed if no force is over 0.15 eV/Å. A learned potential proposes how the ions follow a strain or a field, and directions in which it slides are pinned. That can leave one cell's modulus a fifth too high. The moduli are Voigt's averages, an upper bound. Neighbours are counted within 0.4 Å of the sum of their covalent radii but not across four-membered rings, and their means are over the atoms. The mean bond length averages each kind of bond's median. The formation energy is from the elements' crystals and molecules, whose runs had their own cutoff and k-meshes, with no correction. The electrons' responses are plain r²SCAN's. The spectrum is of independent electrons on a finer mesh, with the empty bands raised by HSE06's shift. Tauc's line is fitted where α is 100,000 to 400,000 per cm. The index is at 1550 nm, from that spectrum alone. The index leaves out the defects' absorption, below the Tauc gap or under 0.25 eV in r²SCAN. From that cut up to the foot of the range of Tauc's fit, or to 0.2 eV above the cut if that is higher, ε₂ is capped by a curve of Tauc's form, (1 − cut/E)², which is scaled to meet the spectrum there, so that ε₂ falls to zero with no step. That shape is a choice. The index's standard error holds the cut and the cap still. A nearly gapless cell's index can be a fifth from the others'.", "check_against_measurements": {"summary": "Against measurements on chalcogenide films and glasses, this method's mean error, and its root-mean-square error in a change, were: density 3% low and 4% (32 cases, and 1 with no value); Young's modulus 14% low and 20% (32 cases); index 7% high and 11% (18 cases); dielectric constant κ 4% high and 24% (8 cases, and 2 with no value); Tauc gap 22% low and 29% (27 cases). Over amorphous materials of all sorts, they were 1% high and 2% for 50 bond lengths, and 1% high and 13% for 53 coordination numbers. Between like materials the Tauc gap did no better than predicting no change. There were too few cases to judge dielectric constant κ. No formation energy or thermal conductivity was compared. The check didn't have the cap on the spectrum, so the errors with that are untested.", "properties": {"density": {"bar": "met", "least_change_taken_as_resolved": "10%"}, "Young's modulus": {"bar": "missed, with an error in a change of 20%, against a bar of 13% and 44% for predicting no change", "least_change_taken_as_resolved": "22%"}, "refractive index": {"bar": "missed, with an error in a change of 11%, against a bar of 3.5% and 22% for predicting no change", "least_change_taken_as_resolved": "13%"}, "mean bond length": {"bar": "missed, with an error in a change of 2.7% among films, against a bar of 2% and 22% for predicting no change", "least_change_taken_as_resolved": "4%"}, "mean coordination number": {"bar": "missed, with an error in a change of 13% (15% among films), against a bar of 10% and 69% for predicting no change", "least_change_taken_as_resolved": "17%"}}, "failed": {"Tauc gap, between like materials": "an error in a change of 29%, against a bar of 9% and 24% for predicting no change"}}, "density_g_per_cm3": {"mean": 3.385, "standard_error": 0.044, "cells": 6}, "youngs_modulus_gpa": null, "refractive_index": {"mean": 3.127, "standard_error": 0.059, "cells": 4}, "tauc_gap_ev": {"mean": 0.95, "standard_error": 0.085, "cells": 4}, "mean_coordination": {"mean": 3.133, "standard_error": 0.008, "cells": 6}, "mean_bond_length_angstrom": {"mean": 2.359, "standard_error": 0.002, "cells": 6}, "formation_energy_ev_per_atom": {"mean": -0.211, "standard_error": 0.005, "cells": 6}, "reuss_lower_bound_on_youngs_modulus_gpa": null, "neighbours": {"Ge": {"Ge": {"number": 1.778, "median_distance_angstrom": 2.487}, "S": {"number": 0.622, "median_distance_angstrom": 2.325}, "Sb": {"number": 0.65, "median_distance_angstrom": 2.683}, "Si": {"number": 0.75, "median_distance_angstrom": 2.424}}, "S": {"Ge": {"number": 0.491, "median_distance_angstrom": 2.325}, "Sb": {"number": 0.035, "median_distance_angstrom": 2.537}, "Si": {"number": 1.553, "median_distance_angstrom": 2.142}}, "Sb": {"Ge": {"number": 2.167, "median_distance_angstrom": 2.683}, "S": {"number": 0.148, "median_distance_angstrom": 2.537}, "Sb": {"number": 0.407, "median_distance_angstrom": 2.876}, "Si": {"number": 0.426, "median_distance_angstrom": 2.633}}, "Si": {"Ge": {"number": 0.978, "median_distance_angstrom": 2.424}, "S": {"number": 2.565, "median_distance_angstrom": 2.142}, "Sb": {"number": 0.167, "median_distance_angstrom": 2.633}, "Si": {"number": 0.29, "median_distance_angstrom": 2.369}}}, "spectrum": {"note": "Near and below the gap it includes the defect states that so fast a quench leaves. There one cell's transition can dominate, and so coarse a mesh can exaggerate it. Points that those lowest transitions dominate are left out.", "photon_energy_ev": [0.9, 1.4, 1.9, 2.4, 2.9, 3.4, 3.9], "epsilon_2": [2.125, 2.787, 4.366, 6.033, 7.328, 8.483, 9.543]}, "each_cells_hse06_gap_between_levels_at_gamma_ev": [0.513, 0.808, 0.829, 0.689], "hse06_shift_of_the_spectrum_ev": 0.35, "each_cells_refractive_index": [3.101, 3.0, 3.284, 3.114], "notes_on_the_results": {"why_null": "Values of youngs_modulus_gpa and reuss_lower_bound_on_youngs_modulus_gpa that aren't known to be sound are left out.", "remarks": ["Cell 1 gave no response to a field. Its ε∞ was very uneven or far too large, as a level in the gap can make it, and is left out.", "Cell 2 gave no response to a field. Its ε∞ was very uneven or far too large, as a level in the gap can make it, and is left out.", "Cell 3 gave no response to a field. Its ε∞ was very uneven or far too large, as a level in the gap can make it, and is left out.", "Cell 4 gave no response to a field. Its ε∞ was very uneven or far too large, as a level in the gap can make it, and is left out.", "HSE06's highest filled and lowest empty levels at Γ may be a defect's.", "HSE06's shift is how much further apart it puts the six levels on each side of the gap, on average, than r²SCAN does.", "Tauc's line is fitted to the cells' mean r²SCAN spectrum of independent electrons, raised by HSE06's shift, where α is 100,000 to 400,000 cm⁻¹.", "The cells that have a spectrum have a mean density of 3.373 g/cm³.", "The index depends on the place and the shape of its cut. With a linear ramp from 0.2 eV below the cut to 0.2 eV above it, in place of the cap, it would be 3.291."]}, "run_times": ["melt and quench on a learned NEP in LAMMPS, and an anneal on PET-MAD-S 1.6, 6 runs (99 to 101 atoms): 1,192 to 1,238 s each on 4 vCPUs (AMD EPYC).", "r²SCAN+rVV10 relaxation in VASP, 6 runs (99 to 101 atoms): 529 to 1,491 s each on 16 vCPUs (AMD EPYC, Intel Xeon).", "r²SCAN response to a field in VASP, 4 runs (99 to 101 atoms): 1,945 to 5,938 s each on 16 vCPUs (AMD EPYC, Intel Xeon).", "r²SCAN+rVV10 force constants in VASP, 4 runs (99 to 101 atoms): 496 to 627 s each on 16 vCPUs (AMD EPYC).", "r²SCAN+rVV10 elastic constants in VASP, 6 runs (99 to 101 atoms): 701 to 1,365 s each on 16 vCPUs (AMD EPYC, Intel Xeon).", "HSE06 levels in VASP, 4 runs (99 to 101 atoms): 128 to 211 s each on 16 vCPUs (AMD EPYC).", "r²SCAN optical spectrum in VASP, 4 runs (99 to 101 atoms): 410 to 617 s each on 16 vCPUs (AMD EPYC, Intel Xeon)."]}